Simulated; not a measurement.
{"formula": "SiB3", "space_group": "Imma", "property": "point defect", "of": {"defect": "Al on Si's site", "site": ["Si", "8h", 0, 0.1545, 0.0025]}, "method": {"name": "r²SCAN supercell at one k-point, searched from several starting structures in PBEsol, corrected for its size, and set against HSE06's band edges", "program": "VASP 6.6.1, with our DFT code for the band edges and the permittivity, and pydefect 0.10.1 for the correction", "known_error": "Twenty-four acceptors' levels were 0.26 eV from measured ones on average, and mostly too deep; formation energies were 0.5 eV off for Schottky and Frenkel pairs, nearly all in halides, and a like calculation of neutral oxygen vacancies was 0.8 eV off."}, "notes": ["Only the nearest neighbours are listed, so longer bonds may be left out.", "The remaining notes are on the crystal's structure and ground state.", "The gap in r²SCAN is typically 20 to 30% too narrow, by our tests."], "caution": "Some of these results are doubtful; see the notes after them.", "values": {"host_band_gap_eV": 2.18, "stable_charges": [0, -1], "further_charges_may_be_stable": true, "transition_levels": [{"charges": "0/-1", "above_valence_band_eV": 1.22, "below_conduction_band_eV": 0.96}], "formation_energy_with_fermi_level_at_valence_band_top_eV": {"0": 1.23, "-1": 2.45}, "formation_energy_with_fermi_level_in_mid_gap_eV": 1.23, "growth_for_these_energies": {"favours_the_defect": "most", "chemical_potentials_from_elements_at_0_K_eV": {"Al": -0.15, "Si": -0.09}, "in_equilibrium_with": ["solid Al₃B₂₈ (structure by analogy)", "solid Al₂₃B₅₀ from the Materials Project"]}, "unpaired_electrons": {"0": 1, "-1": 0}, "capture_of_a_carrier": {"charge_before": -1, "captures": "hole", "zero_phonon_line_eV": 1.22, "relaxation_energy_eV": 0.19, "mean_phonon_energy_meV": 90, "huang_rhys_factor": 2.1, "classical_barrier_to_nonradiative_capture_eV": 1.38, "emission_peak_if_radiative_eV": 1.03, "emission_width_at_300_K_eV": 0.32}}, "structure": {"cell": {"a": 8.363, "b": 12.555, "c": 6.205}, "sites": [["Si", "8h", 0, 0.1545, 0.0025], ["Si", "8i", 0.2315, 0.25, 0.5637], ["B", "8h", 0, 0.0691, 0.7286], ["B", "8h", 0, 0.0744, 0.2764], ["B", "16j", 0.1107, 0.1126, 0.5027], ["B", "16j", 0.1749, 0.0016, 0.3447]], "relaxed_in": "r²SCAN", "starting_structure": "a calculated one from the Materials Project"}, "ground_state": {"method": "r²SCAN", "program": "our DFT code", "energy_above_hull_meV_per_atom": 0, "magnetic_order": "none"}, "notes_on_the_results": {"notes": ["Charges from +1 to −1 were calculated, in a supercell of 128 atoms whose images lie 10.4 Å apart. There, at one mean-value k-point, away from Γ, VASP relaxed seven defect structures with PBEsol, and then, with r²SCAN, the best at each charge that the defect held. A relaxation stops, often at its first step in the second functional, once it is predicted to gain under 4 meV more in the first or 8 meV in the second, and that gain is counted. One that runs out of steps may have up to 50 meV left. The size correction (after Kumagai and Oba) uses a static permittivity of 8.9 to 15.3 by axis. Of two sites it is on the one that is lowest at a charge of −1, by 0.48 eV in PBEsol. Its other charges were started only there, and on another site its levels may differ.", "Aligned by the mean electrostatic potential, HSE06's valence-band top lies 0.53 eV below r²SCAN's, and its conduction-band bottom 0.11 eV above r²SCAN's, whose gap is 1.54 eV with the supercell's settings. Unless it is said below, a deep level stays put while those edges move, so its depth changes by that edge's shift.", "It isn't clear whether one of its orbitals shifts with a band edge from r²SCAN to HSE06, which leaves its donor level (between 1.66 and 2.18 eV below the conduction-band bottom) unsettled.", "At a charge of −1, it has 2 B at 2.00 to 2.03 Å and 1 Si at 2.45 Å, where Si had 2 B at 1.98 to 2.01 Å and 1 Si at 2.40 Å. At a charge of 0, with one unpaired electron and 56% of the atoms' spin on two B and one Al, it has 2 B at 2.09 Å and 1 Si at 2.42 Å, where Si had 2 B at 1.98 to 2.01 Å and 1 Si at 2.40 Å.", "At a charge of −1 the defect can capture a hole from the valence-band top, which frees 1.22 eV. The atoms then move, by 0.7 amu^½ Å in mass-weighted distance, and give 0.19 eV to phonons, so the emission peaks at 1.03 eV. Of that relaxation, 0.02 eV is the correction for the cell's size, mostly for the ions' polarisation beyond it. The motion and its forces are only those within the cell. By the forces that set off that motion, the phonons' mean energy is 90 meV, and so the Huang–Rhys factor is 2.1. That makes the band 0.31 eV wide at half its height in the cold, and 0.32 eV at 300 K. The two states' parabolas cross 1.4 eV up, which is the classical barrier to capture without light. Any error in HSE06's gap passes into these energies. Stiff modes rule the phonons' mean energy, so the Huang–Rhys factor is a lower bound. In our tests in GaN, this method's emission peaks were 0.15 to 0.9 eV too low.", "These numbers aren't settled, and are only for information. With the Fermi level at the valence-band top, the formation energy came out at 1.77 eV at a charge of +1."]}, "run_times": {"this_property": ["Our DFT code, r²SCAN single point (32 atoms, 32 k-points): 9 s on 4 vCPUs (AMD EPYC).", "Our DFT code, HSE06 single point with band energies (32 atoms, 36 k-points, bands at 2 k-points): 71 s on 16 vCPUs (AMD EPYC).", "Our DFT code, r²SCAN single point with band energies (32 atoms, 75 k-points, bands at 4 k-points): 5 s on 16 vCPUs (AMD EPYC).", "Our DFT code, r²SCAN DFPT Γ-point phonons, permittivity and Born charges with their ground state (32 atoms, 72 k-points, further k-points of its own for the field's response): 85 s on 16 vCPUs (AMD EPYC).", "pydefect, finite-size charge corrections, 8 runs: 2 to 3 s each on 4 vCPUs, summing to 22 s.", "Its runs, timed or not, include those on the perfect crystal, and any on an element, but not those behind its hull of competing phases."]}}